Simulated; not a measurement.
{"material": "amorphous SiO₂/largely crystalline HfO₂ with an oxide layer of 75% Dy and 25% Ge", "family": "dipole layers between amorphous silica and largely crystalline hafnia", "design": {"dopant": "Ge", "codopant": "Dy", "share": 75}, "added_cations_1e14_per_cm2": {"Dy": 5.44, "Ge": 1.81}, "method": "Learned potentials made this structure. NEP89 quenched the two films, and PET-MAD relaxed them, and then, with every mass set to 25 u, melted the middle of the stack at 5000 K, held it at 3200 K for 4.5 ps, cooled it to 1400 K in 9 ps and then to 100 K, and relaxed it. r²SCAN in our DFT code at 500 eV (PAW, Γ point, dipole correction) then relaxed it for up to 12 steps, towards 0.12 eV/Å. Atoms tagged 0 stayed where the potentials put them, and those tagged 2 moved as one body. The undoped stacks' and crystalline oxides' values were calculated beforehand in our DFT code, with the same PAW files. A threshold shift is the vacuum step of a blank, which is the same stack with a layer of HfO₂, less this stack's. The learned potential is poor for open 4f shells, so it melted Y in place of Dy, and only the DFT relaxation tells the two apart. There Dy is trivalent, with its 4f electrons held in the core, so their levels are left out of the gap.", "check_against_measurements": "This method missed its check: for six elements, differences between mean shifts were 0.32 V off, where 0.25 was allowed and predicting no change gives 0.44. That supports a large change's direction, and not its size. The other quantities are unchecked. Measured with Dy alone, in other stacks: about −0.25 V from a 1 nm cap, of which an unknown share reached the interface (Van Elshocht et al., Journal of Vacuum Science and Technology B 27, 209, 2009). No measured shift was compared for Ge.", "limits": "There is no silicon channel, gate metal or fixed charge, and the layer was put at the interface by hand. The potentials have no explicit long-range electrostatics. PET-MAD's energies favour large dipoles more than r²SCAN's do, so it probably exaggerates differences between layers. The slab's free faces can set its gap. The melt's height is fixed by an assumed volume for each oxide, which the added thickness mostly repeats.", "note": "This is one small glass. Its step scatters from glass to glass by 0.6 to 1.2 V, depending on the layer, so only the mean of many is a prediction. A state's shares are as our DFT code divides it among the atoms, and another division would give other shares.", "caution": "Some of these results are doubtful; see the notes after them.", "zero_of_the_shifts": "The blank only adds HfO₂ to HfO₂, which should shift nothing, yet its vacuum step lies 0.26 ± 0.05 V from that of the stack with no layer, for an unknown cause. So the zero of these shifts is unsure by about that much, and those from the blank were mostly more negative than the measured ones.", "threshold_shift_of_all_cells_V": {"mean": -0.312, "standard_error": 0.073, "cells": 125, "mean_from_the_stack_with_no_layer": -0.043}, "r2SCAN": {"vacuum_step_hafnia_less_silica_eV": -0.832, "slab_gap_eV": 4.181, "highest_filled_state_shares": {"O": 0.95, "Si": 0.0, "Hf": 0.03, "Dy": 0.02, "Ge": 0.0}, "lowest_empty_state_shares": {"O": 0.57, "Si": 0.03, "Hf": 0.09, "Dy": 0.11, "Ge": 0.2}, "threshold_shift_V": -0.184, "largest_force_left_eV_per_angstrom": 0.086, "dopants": {"Dy": {"effective_coordination_number": 5.2, "oxygen_bond_angstrom": 2.264, "share_of_its_oxygens_on_Si": 0.23, "share_of_its_oxygens_on_Hf": 0.64}, "Ge": {"effective_coordination_number": 4.42, "oxygen_bond_angstrom": 1.806, "share_of_its_oxygens_on_Si": 0.25, "share_of_its_oxygens_on_Hf": 0.5}}, "Si_O_Si_bridges": 45, "oxygens_on_one_Si": 6, "O_O_bonds": 0}, "structure_from_the_learned_potentials": {"cell_angstrom": [10.5, 10.5, 29.0], "elements": "O Si O O O Si Si Si Si O O Si O O O O Si O O O O O O Si O Si O O O O O Si O O O O Si O O Si O O Si O Si Si O O O Si Si Si Si O Si Si O Si O O O Si Si O O O O O O O O O O Hf O O O Hf Hf Hf O O O Hf O O O O Hf Hf Hf Hf O Hf Hf O O O O O Hf Hf O O O Hf Hf Hf O O O O O O O Hf O O O O O O O Hf O O Hf Hf Hf O O Hf O O O O Hf O O O O O O Hf Dy O Dy O O Ge Dy O O O Dy O O Ge Dy O O O Dy O O", "tags": "100111011111110000011000110101110111101010111000010100011101000001110001222211122121211111112122112221212221222211121112211212122111221122112212111111111111111111111", "positions_angstrom": [[5.104, 9.368, 13.302], [4.524, 10.298, 5.829], [1.972, 4.996, 6.374], [3.359, 10.334, 9.952], [2.299, 5.851, 10.581], [4.21, 4.251, 12.489], [3.104, 3.962, 6.945], [10.358, 7.394, 12.512], [6.414, 8.696, 12.727], [1.144, 8.885, 9.843], [9.422, 6.721, 13.664], [0.325, 0.039, 12.726], [5.629, 3.094, 16.429], [7.385, 4.335, 10.857], [4.598, 0.019, 7.467], [3.506, 0.895, 5.165], [0.924, 6.164, 6.84], [7.426, 4.479, 6.222], [9.435, 8.549, 8.538], [1.302, 6.718, 12.836], [7.488, 9.765, 12.082], [1.912, 10.171, 6.77], [0.801, 6.593, 8.409], [9.848, 1.529, 6.173], [10.377, 8.979, 12.934], [8.302, 7.216, 14.809], [3.828, 8.836, 5.604], [7.212, 1.813, 11.48], [4.62, 3.964, 6.278], [5.731, 3.759, 12.811], [4.642, 6.363, 9.788], [0.087, 7.728, 9.401], [3.237, 8.404, 8.123], [8.347, 3.444, 16.263], [5.411, 9.225, 16.363], [3.868, 5.885, 12.698], [2.29, 9.471, 10.815], [7.57, 10.186, 7.422], [8.193, 3.388, 13.34], [2.565, 8.672, 6.649], [9.592, 0.846, 12.073], [9.697, 3.078, 6.579], [7.13, 3.317, 12.105], [6.183, 7.603, 11.544], [5.87, 7.382, 9.983], [2.15, 1.126, 6.048], [9.974, 0.565, 7.486], [9.91, 5.659, 6.456], [6.497, 2.114, 6.809], [3.591, 5.152, 9.854], [7.138, 0.727, 6.238], [8.173, 0.509, 11.325], [8.919, 4.444, 6.928], [8.658, 4.427, 8.546], [4.135, 9.626, 8.751], [7.301, 4.889, 9.332], [5.469, 8.823, 9.325], [2.652, 6.668, 11.943], [6.092, 4.233, 8.424], [1.67, 0.059, 11.828], [2.488, 2.455, 6.944], [8.942, 10.105, 8.304], [6.124, 3.7, 6.881], [1.508, 7.546, 6.166], [8.492, 1.073, 5.393], [7.121, 6.52, 9.346], [8.564, 0.205, 9.777], [10.036, 7.208, 10.896], [3.309, 4.565, 8.41], [6.03, 0.002, 5.293], [0.724, 1.404, 5.316], [4.062, 3.988, 10.879], [3.588, 2.777, 22.017], [5.338, 3.894, 22.298], [0.091, 5.304, 21.816], [5.332, 5.265, 23.767], [1.781, 4.146, 20.108], [7.11, 0.324, 19.737], [7.032, 5.726, 19.739], [7.091, 1.311, 23.407], [7.089, 0.054, 21.826], [5.345, 1.434, 19.973], [1.837, 0.015, 23.779], [5.313, 2.911, 18.578], [7.086, 8.028, 22.008], [8.394, 1.009, 15.15], [3.592, 9.452, 18.256], [8.094, 5.803, 15.623], [3.588, 5.279, 16.487], [3.529, 0.285, 19.706], [0.076, 5.612, 19.667], [1.829, 2.921, 18.457], [3.576, 5.305, 21.816], [8.861, 2.88, 18.453], [8.842, 3.893, 22.301], [8.835, 5.268, 23.768], [1.783, 1.446, 19.877], [5.403, 4.213, 20.175], [8.844, 0.015, 23.778], [5.339, 0.016, 23.781], [5.336, 9.146, 22.308], [3.617, 5.752, 19.779], [3.585, 0.053, 21.824], [7.055, 7.08, 18.137], [0.091, 2.778, 22.018], [3.582, 6.556, 23.402], [1.839, 3.895, 22.304], [0.121, 0.235, 19.676], [0.09, 0.056, 21.82], [0.084, 8.03, 22.011], [5.342, 2.458, 23.827], [1.831, 7.708, 23.831], [8.836, 6.727, 19.96], [5.427, 9.435, 20.086], [7.062, 1.76, 18.132], [3.59, 1.308, 23.407], [1.72, 9.243, 15.951], [1.755, 9.454, 20.141], [0.045, 4.236, 18.106], [1.841, 2.458, 23.835], [5.336, 7.706, 23.829], [8.82, 4.146, 20.072], [7.227, 9.632, 18.119], [7.083, 6.558, 23.397], [1.981, 6.333, 16.048], [7.081, 5.304, 21.812], [5.397, 8.372, 18.254], [8.836, 9.146, 22.304], [0.09, 1.307, 23.408], [10.328, 6.801, 17.905], [3.599, 1.813, 18.199], [8.78, 8.139, 18.419], [7.092, 2.779, 22.014], [8.832, 7.708, 23.828], [8.954, 8.248, 15.896], [8.885, 1.44, 19.883], [1.834, 9.146, 22.305], [3.584, 8.029, 22.017], [3.693, 4.355, 18.306], [1.836, 6.667, 19.682], [1.835, 5.266, 23.778], [8.84, 2.458, 23.834], [8.847, 9.381, 20.146], [0.084, 6.56, 23.401], [3.758, 9.35, 15.012], [5.435, 5.572, 15.774], [6.185, 0.809, 16.08], [2.186, 3.657, 16.435], [0.086, 1.726, 17.967], [6.808, 4.572, 16.3], [2.319, 2.202, 14.79], [10.366, 9.512, 18.032], [0.075, 3.252, 14.845], [2.993, 8.237, 11.618], [0.139, 5.19, 16.087], [0.732, 0.669, 14.145], [3.875, 6.856, 17.823], [8.954, 2.636, 14.742], [10.246, 10.036, 15.87], [7.031, 4.431, 18.129], [5.307, 6.806, 19.952], [7.127, 7.891, 13.967], [1.826, 8.106, 17.863], [4.076, 0.921, 15.212], [3.177, 3.495, 13.424]]}, "structure_after_r2SCAN": {"cell_angstrom": [10.5, 10.5, 29.0], "elements": "O Si O O O Si Si Si Si O O Si O O O O Si O O O O O O Si O Si O O O O O Si O O O O Si O O Si O O Si O Si Si O O O Si Si Si Si O Si Si O Si O O O Si Si O O O O O O O O O O Hf O O O Hf Hf Hf O O O Hf O O O O Hf Hf Hf Hf O Hf Hf O O O O O Hf Hf O O O Hf Hf Hf O O O O O O O Hf O O O O O O O Hf O O Hf Hf Hf O O Hf O O O O Hf O O O O O O Hf Dy O Dy O O Ge Dy O O O Dy O O Ge Dy O O O Dy O O", "tags": "100111011111110000011000110101110111101010111000010100011101000001110001222211122121211111112122112221212221222211121112211212122111221122112212111111111111111111111", "positions_angstrom": [[5.032, 9.398, 13.082], [4.524, 10.298, 5.829], [1.972, 4.996, 6.374], [3.354, 10.374, 9.916], [2.314, 5.923, 10.543], [4.224, 4.357, 12.462], [3.104, 3.962, 6.945], [10.353, 7.449, 12.447], [6.375, 8.74, 12.597], [1.133, 8.913, 9.79], [9.413, 6.801, 13.598], [0.27, 0.12, 12.604], [5.572, 3.135, 16.122], [7.334, 4.453, 10.81], [4.598, 0.019, 7.467], [3.506, 0.895, 5.165], [0.924, 6.164, 6.84], [7.426, 4.479, 6.222], [9.435, 8.549, 8.538], [1.287, 6.762, 12.792], [7.432, 9.835, 11.984], [1.912, 10.171, 6.77], [0.801, 6.593, 8.409], [9.848, 1.529, 6.173], [10.356, 9.048, 12.783], [8.247, 7.301, 14.696], [3.828, 8.836, 5.604], [7.14, 1.889, 11.37], [4.62, 3.964, 6.278], [5.73, 3.837, 12.78], [4.655, 6.404, 9.704], [0.091, 7.736, 9.38], [3.237, 8.404, 8.123], [8.288, 3.496, 16.002], [5.365, 9.245, 16.073], [3.883, 5.995, 12.65], [2.254, 9.539, 10.761], [7.57, 10.186, 7.422], [8.218, 3.483, 13.157], [2.565, 8.672, 6.649], [9.522, 0.939, 12.003], [9.697, 3.078, 6.579], [7.091, 3.392, 12.008], [6.245, 7.592, 11.45], [5.897, 7.402, 9.9], [2.15, 1.126, 6.048], [9.974, 0.565, 7.486], [9.91, 5.659, 6.456], [6.497, 2.114, 6.809], [3.599, 5.206, 9.825], [7.138, 0.727, 6.238], [8.112, 0.588, 11.257], [8.919, 4.444, 6.928], [8.658, 4.427, 8.546], [4.135, 9.626, 8.751], [7.297, 4.94, 9.279], [5.482, 8.859, 9.301], [2.64, 6.741, 11.906], [6.092, 4.233, 8.424], [1.604, 0.174, 11.692], [2.488, 2.455, 6.944], [8.942, 10.105, 8.304], [6.124, 3.7, 6.881], [1.508, 7.546, 6.166], [8.492, 1.073, 5.393], [7.133, 6.566, 9.212], [8.551, 0.246, 9.738], [10.033, 7.2, 10.847], [3.309, 4.565, 8.41], [6.03, 0.002, 5.293], [0.724, 1.404, 5.316], [4.075, 4.061, 10.861], [3.515, 2.857, 21.692], [5.265, 3.974, 21.973], [0.018, 5.384, 21.492], [5.258, 5.345, 23.442], [1.717, 4.21, 19.794], [7.046, 0.395, 19.419], [6.965, 5.797, 19.431], [7.018, 1.391, 23.083], [7.016, 0.134, 21.501], [5.26, 1.505, 19.64], [1.764, 0.094, 23.455], [5.226, 2.984, 18.258], [7.013, 8.108, 21.684], [8.351, 1.056, 14.906], [3.531, 9.531, 17.927], [8.027, 5.876, 15.459], [3.523, 5.365, 16.167], [3.45, 0.359, 19.376], [0.006, 5.676, 19.35], [1.749, 2.998, 18.154], [3.504, 5.385, 21.492], [8.79, 2.946, 18.137], [8.769, 3.972, 21.976], [8.762, 5.347, 23.443], [1.692, 1.523, 19.548], [5.321, 4.288, 19.855], [8.771, 0.095, 23.453], [5.266, 0.095, 23.456], [5.263, 9.225, 21.983], [3.561, 5.815, 19.463], [3.512, 0.133, 21.499], [6.982, 7.155, 17.847], [0.018, 2.858, 21.694], [3.509, 6.636, 23.077], [1.766, 3.975, 21.98], [0.053, 0.299, 19.378], [0.017, 0.135, 21.495], [0.012, 8.109, 21.687], [5.269, 2.538, 23.503], [1.758, 7.788, 23.507], [8.775, 6.796, 19.648], [5.366, 9.511, 19.766], [6.991, 1.83, 17.837], [3.517, 1.388, 23.083], [1.636, 9.334, 15.689], [1.705, 9.529, 19.827], [-0.02, 4.27, 17.806], [1.768, 2.537, 23.51], [5.263, 7.785, 23.505], [8.739, 4.22, 19.75], [7.168, 9.729, 17.782], [7.01, 6.638, 23.072], [1.928, 6.439, 15.767], [7.008, 5.384, 21.488], [5.326, 8.43, 17.962], [8.764, 9.226, 21.979], [0.018, 1.386, 23.083], [10.268, 6.836, 17.593], [3.506, 1.883, 17.863], [8.715, 8.191, 18.104], [7.02, 2.858, 21.689], [8.759, 7.787, 23.504], [8.872, 8.364, 15.764], [8.834, 1.516, 19.561], [1.761, 9.226, 21.98], [3.511, 8.108, 21.693], [3.622, 4.425, 17.983], [1.772, 6.72, 19.366], [1.762, 5.346, 23.454], [8.767, 2.538, 23.51], [8.751, 9.46, 19.831], [0.011, 6.639, 23.077], [3.686, 9.411, 14.794], [5.376, 5.62, 15.46], [6.173, 0.818, 15.842], [2.099, 3.781, 16.159], [0.006, 1.734, 17.574], [6.733, 4.614, 16.007], [2.293, 2.234, 14.638], [10.345, 9.522, 17.8], [0.05, 3.3, 14.618], [2.932, 8.32, 11.599], [0.109, 5.261, 15.795], [0.688, 0.76, 14.004], [3.83, 6.924, 17.514], [8.944, 2.675, 14.529], [10.183, 10.19, 15.73], [6.937, 4.495, 17.828], [5.238, 6.88, 19.659], [7.084, 7.972, 13.847], [1.766, 8.159, 17.57], [4.056, 0.962, 14.976], [3.169, 3.647, 13.401]]}, "notes_on_the_results": {"known_limit": "Where our DFT code holds a lanthanide's 4f shell in the core, it uses pslibrary's PAW files with an added f projector. That projector was set by agreement with VASP, so a repeat in VASP isn't wholly independent. "}, "run_times": ["melt and quench of 2 cells with the learned potential PET-MAD, 64 runs (165 atoms): 2,456 to 5,057 s each on 4 vCPUs (AMD EPYC, Intel Xeon).", "r²SCAN relaxation in our DFT code, 128 runs (165 atoms): 150 to 1,393 s each on 16 vCPUs (AMD EPYC, Intel Xeon).", "HSE06 single point in our DFT code, 3 runs (165 atoms): 461 to 1,679 s each on 16 vCPUs (AMD EPYC, Intel Xeon)."]}